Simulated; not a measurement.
{"formula": "Li4SrP2", "space_group": "R-3m", "property": "doping limits", "method": {"name": "r²SCAN supercells of the charged native defects, at one k-point, corrected for their size, and set against HSE06's band edges", "program": "VASP 6.6.1, with our DFT code for the band edges and the permittivity, and pydefect 0.10.1 for the correction", "known_error": "Where two crystals' limits differed by 0.75 eV or more, the one with the lower value had reached the higher measured carrier density in 26 of 26 p-type pairs, mostly against three oxides, and 36 of 47 n-type ones, and in wide gaps the limits can be too hopeful by 0.7 eV or more."}, "notes": ["The limits are from vacancies of Li, Sr and P; interstitial Li, Sr and P; the antisites P on Li, P on Sr, Li on P, Sr on P, Sr on Li and Li on Sr. Net charges are in brackets, with any spin. With its electrons paired, each is taken at its usual charges, or, if it has none, at growing charges of both signs, up to one that is too great for it, and beyond 4 only as far as its ions' full charges lead. Unpaired electrons are tried where one of those states has a level for them. A listed state needn't be the defect's stable one anywhere in the gap, and at a high charge may include carriers that the host traps beside it. The supercell has 49 atoms, and its images lie 10.2 Å apart. There, at one mean-value k-point, away from Γ, VASP relaxed 103 defect structures with PBEsol, and then, with r²SCAN, each defect's best at each charge that it held. A relaxation stops, often at its first step in the second functional, once it is predicted to gain under 4 meV more in the first or 8 meV in the second, and that gain is counted. One that runs out of steps may have up to 50 meV left. The size correction (after Kumagai and Oba) uses a static permittivity of 13.2 to 17.6 by axis.", "A limit is the Fermi level at which the first of these native defects costs nothing, and says nothing of whether a dopant dissolves or is shallow.", "The remaining notes are on the crystal's structure and ground state.", "The gap in r²SCAN is typically 20 to 30% too narrow, by our tests."], "values": {"host_band_gap_eV": 1.65, "p_type_limit_above_valence_band_eV": -0.29, "n_type_limit_below_conduction_band_eV": -0.65, "growth_for_these_limits": "the best for each doping"}, "structure": {"cell": {"a": 4.284, "c": 23.526}, "sites": [["Li", "6c", 0, 0, 0.1377], ["Li", "6c", 0, 0, 0.4298], ["Sr", "3a", 0, 0, 0], ["P", "6c", 0, 0, 0.2458]], "relaxed_in": "r²SCAN", "starting_structure": "a calculated one from the Materials Project"}, "ground_state": {"method": "r²SCAN", "program": "our DFT code", "energy_above_hull_meV_per_atom": 0, "magnetic_order": "none"}, "notes_on_the_results": {"notes": ["Aligned by the mean electrostatic potential, HSE06's valence-band top lies 0.31 eV below r²SCAN's, and its conduction-band bottom 0.04 eV below r²SCAN's, whose gap is 1.38 eV with the supercell's settings. The chemical potentials are bounded by the crystal's competing phases, calculated in our DFT code with r²SCAN at 0 K. Any lower form of its own formula is ignored.", "p-type limit: −0.29 eV, counted from the valence-band top into the gap, and so inside the band. Only with the Fermi level there would interstitial Li (+) and P on Li (2+) cost nothing. By HSE06's edges that is too near the edge to tell whether p-type doping is hindered. This is in the growth that favours p-type doping most, with chemical potentials, counted from the elements at 0 K, of −0.82 eV for Li, −1.82 eV for Sr and −0.84 eV for P, in equilibrium with solid LiSrP from the Materials Project.", "In that growth, with the Fermi level at the valence-band top, the formation energies, in the order in which the donors would pin it, are 0.29 eV for interstitial Li (+), 0.58 eV for P on Li (2+), 1.32 eV for interstitial P (3+), 1.46 eV for the P vacancy (3+), 2.02 eV for P on Li (4+), 1.24 eV for the P vacancy (2+, spin 1/2), 1.57 eV for interstitial P (2+, spin 1/2), 0.87 eV for Sr on Li (+), 3.91 eV for Li on P (4+), 2.04 eV for interstitial Sr (2+), 3.15 eV for Li on P (3+, spin 1/2), 1.19 eV for P on Li (+, spin 1/2), 3.96 eV for P on Sr (3+), 2.92 eV for Li on P (2+), 3.30 eV for P on Sr (2+, spin 1/2), 1.77 eV for the P vacancy (+), 1.93 eV for interstitial P (+), 2.91 eV for P on Sr (+), 3.42 eV for interstitial Sr (+, spin 1/2) and 3.82 eV for Li on P (+, spin 1/2). Where a defect costs more at a greater charge, by these energies it never takes that charge with the Fermi level in the gap. For Sr on P (3+) and Sr on P (5+) there is only a rough estimate from PBEsol, by which each would pin the Fermi level later. Interstitial Li (+) has 8 Li at 2.31 to 2.76 Å and 3 P at 2.77 to 2.82 Å, and one Li atom has moved 1.1 Å away from it.", "n-type limit: −0.65 eV, counted from the conduction-band bottom into the gap, and so inside the band. Only with the Fermi level there would the Li vacancy (−) cost nothing. This is in the growth that favours n-type doping most, with chemical potentials, counted from the elements at 0 K, of 0.00 eV for Li, −0.18 eV for Sr and −3.28 eV for P, in equilibrium with elemental Li and solid LiSrP from the Materials Project.", "In that growth, with the Fermi level at the conduction-band bottom, the formation energies, in the order in which the acceptors would pin it, are 0.65 eV for the Li vacancy (−), 2.08 eV for the Sr vacancy (2−), 1.04 eV for Li on Sr (−), 2.70 eV for Li on P (2−), 5.13 eV for P on Sr (3−), 3.46 eV for P on Li (2−), 1.99 eV for Li on P (−, spin 1/2), 5.50 eV for P on Sr (2−, spin 1/2), 3.55 eV for interstitial P (−), 4.37 eV for P on Li (−, spin 1/2), 5.04 eV for Sr on P (−) and 6.31 eV for P on Sr (−). Where a defect costs more at a greater charge, by these energies it never takes that charge with the Fermi level in the gap. Around the Li vacancy (−), its 3 nearest P (at first 2.48 Å away) move about 0.05 Å outwards, and its 3 nearest Li (at first 2.66 Å away) move about 0.35 Å inwards.", "P on Li (3+) is left out, since it doesn't hold that charge here, and takes electrons from the valence band or from distant atoms. Sr on P (+), the P vacancy (3−), the P vacancy (−), the P vacancy (2−), interstitial P (3−), interstitial P (2−), P on Li (4−), P on Li (3−), P on Sr (5−), P on Sr (4−), Li on P (4−), Li on P (3−), Sr on P (3−) and Sr on P (2−) are left out, since each doesn't hold that charge here, and gives electrons to the conduction band or to distant atoms. Whether a defect holds a charge was tested only in PBEsol or r²SCAN, so a state that is left out might be held with the Fermi level between r²SCAN's band edge and HSE06's. The p-type limit lies beyond r²SCAN's own band edge, so such a state could pin the Fermi level sooner. A hole or an electron in a wide orbital that is made of a band's own states is taken to move with that band's edge from r²SCAN to HSE06. The formation energies above include that change, which is −0.04 eV for interstitial Sr (+, spin 1/2), 0.62 eV for P on Sr (3+), 0.31 eV for P on Sr (2+, spin 1/2), −0.16 eV for Li on P (2−) and −0.16 eV for Sr on P (−)."]}, "run_times": {"this_property": ["Our DFT code, r²SCAN single point (7 atoms, 81 k-points): 5 s on 4 vCPUs (AMD EPYC).", "Our DFT code, HSE06 single point with band energies (7 atoms, 196 k-points, bands at 1 k-point): 28 s on 16 vCPUs (Intel Xeon).", "Our DFT code, r²SCAN single point with band energies (7 atoms, 196 k-points, bands at 4 k-points): 3 s on 4 vCPUs (AMD EPYC).", "Our DFT code, r²SCAN DFPT Γ-point phonons, permittivity and Born charges with their ground state (7 atoms, 196 k-points, further k-points of its own for the field's response): 18 s on 16 vCPUs (AMD EPYC).", "pydefect, finite-size charge corrections, 136 runs: 2 to 4 s each on 4 vCPUs, summing to 5.1 min.", "Its runs, timed or not, include those on the perfect crystal, and any on an element, but not those behind its hull of competing phases."]}}